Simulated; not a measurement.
{"material": "Al0.67Sc0.33N with Y on 4.17% of the cation sites, stress-free", "series": ["Wurtzites with 2 Y on cation sites, in a cell of 48 formula units, stress-free: the host changes", "Al0.67Sc0.33N with 2 X on cation sites, in a cell of 48 formula units, stress-free: the element X changes", "Al0.67Sc0.33N with n Y on cation sites, in a cell of 48 formula units, stress-free: the number n changes"], "method": "Plane-wave PAW DFT in our DFT code, with static nuclei, in a neutral periodic cell of 48 formula units, Al30Sc16Y2N48. Structures were searched with the learned potential PET-MAD, which also proposed the steps, and relaxed on r²SCAN+rVV10's forces at the k-point (¼, ¼, ¼). Values in r²SCAN, PBEsol and LDA are each relaxed again in that functional, on its own lattice, and HSE06's are single points on the r²SCAN+rVV10 structures. Energies, gaps and charges are taken on four k-points that include Γ, after a search for lower electronic states, which also tries spin in the main method, and in the others if the gap is narrow. A gap is between the last filled and the first empty level there, a defect's included. The smooth cutoff is centred at 570 eV, or 510 eV in HSE06. The cell's size and c/a are free, and it keeps its hexagonal shape. The cations are in one fixed quasi-random arrangement. Coordinations are Hoppe's effective ones, with their weighted bond lengths. The dopants' and vacancies' sites aren't searched again in the reversed state, so it can differ in energy. Uniform reversal is a climbing elastic band on which the columns of atoms along c are held in step. The atoms are otherwise free. A barrier is its top over the starting state. That top wasn't tested for a second unstable direction, so a lower way may lie beside it. The polarisation is half the charge that a reversal moves along c, by Berry phases. Those phases, and the images' and the reversed state's energies, are at (¼, ¼, ¼). The steepest slope is the field along c at which the band's own path would run downhill throughout. Nothing is relaxed in a field, so it only estimates the intrinsic coercive field. Real films switch by nuclei and moving walls, at lower fields. The free path holds no atoms, and its barrier depends on the cell's size. It was searched with PET-MAD, on which its way between the saddles rests. The other methods have only the saddle that is highest in the main one.", "known_errors": ["The checks against measurements give mean differences, for r²SCAN+rVV10 unless another method is named. Our marks were set beforehand. A value's is in brackets, and changes between compositions or stresses have to be within 50% of their size, with 80% going the right way.", "The polarisation, against the remanent one of AlScN, AlBN, AlYN, AlGdN, GaScN and ZnMgO films: 7% off on 15 values (mark 10%); the changes are 37% off; 6 of 6 go the right way. This met our marks.", "The steepest slope of a uniform reversal's energy against its polarisation, in stress-free cells, against alloy films' coercive fields: 4.0 times as large on 9 values (mark 50%). This missed our marks. In clamped AlScN it's 6 times. Films switch by nuclei and moving walls.", "That slope's relative changes, against those of coercive fields: the changes are 39% off; 12 of 14 go the right way. This met our marks.", "Barriers have no measured values. Other dopants weren't checked, nor the effects of vacancies.", "VASP's r²SCAN+rVV10 differs by 1% on 6 barriers (of 228 meV per formula unit on average).", "In undoped crystals, on 24 barriers (of 409 meV per formula unit on average), the differences from the RPA are 3% for r²SCAN+rVV10, 4% for r²SCAN, 8% for PBEsol, 4% for LDA and 2% for HSE06.", "The free path is searched twice, the second time harder, and the lower sound one is kept. ", "Our DFT code warns that the Berry phases' mesh is coarse, but 2×2×4 k-points changed 7 polarisations by 0.2% at most.", "Another quasi-random arrangement of the dopants changed 12 uniform barriers by 4% on average, and 19 meV per formula unit at most."], "starting_state": {"r²SCAN+rVV10": {"a_A": 3.296, "c_A": 5.001, "c_over_a": 1.517, "mean_u": 0.3981, "least_and_most_buckling_of_a_column_A": [0.24, 0.63], "volume_per_cation_site_A3": 23.52, "by_element": {"Al": {"coordination": 4.0, "bond_A": 1.911, "bader_charge_e": 2.49}, "Sc": {"coordination": 4.0, "bond_A": 2.08, "bader_charge_e": 1.88}, "Y": {"coordination": 4.2, "bond_A": 2.218, "bader_charge_e": 1.97}, "N": {"coordination": 3.7, "bond_A": 1.957, "bader_charge_e": -2.27}}}, "gap_eV": {"r²SCAN+rVV10": 3.65, "HSE06": 4.49}}, "uniform_reversal": {"by the layered hexagonal structure": {"motion": "Each buckled layer flattens, and buckles the other way.", "barrier_meV_per_formula_unit": {"r²SCAN+rVV10": 88.9, "r²SCAN": 98.3, "PBEsol": 57.7, "LDA": 51.9, "HSE06": 86.5}, "polarisation_uC_per_cm2": {"r²SCAN+rVV10": 105.7, "r²SCAN": 106.7, "PBEsol": 103.3, "LDA": 103.1}, "steepest_slope_as_a_field_there_and_back_MV_per_cm": {"r²SCAN+rVV10": [12.4, 13.0], "r²SCAN": [13.4, 14.1], "PBEsol": [8.7, 9.3], "LDA": [8.1, 8.7]}, "reversed_state's_energy_meV_per_formula_unit": {"r²SCAN+rVV10": 1.3, "r²SCAN": 1.1, "PBEsol": 1.6, "LDA": 2.1}, "r²SCAN+rVV10": {"anions'_mean_travel_against_the_cations_A": 1.025, "effective_charge_of_an_anion_over_that_travel_e": -3.03, "images": {"charge_switched_uC_per_cm2": [0.0, 7.2, 17.9, 33.4, 55.2, 86.3, 110.8, 132.3, 160.0, 180.3, 194.4, 204.3, 211.3], "energy_meV_per_formula_unit": [0.0, 5.4, 23.0, 50.2, 76.1, 85.9, 86.3, 88.2, 77.0, 50.4, 24.0, 7.0, 1.3], "largest_force_left_eV_per_A": 0.03}}, "top": {"r²SCAN+rVV10": {"a_A": 3.439, "c_A": 4.396, "c_over_a": 1.278, "mean_u": 0.5239, "least_and_most_buckling_of_a_column_A": [-0.13, -0.06], "volume_per_cation_site_A3": 22.51, "by_element": {"Al": {"coordination": 4.2, "bond_A": 1.963, "bader_charge_e": 2.5}, "Sc": {"coordination": 4.7, "bond_A": 2.114, "bader_charge_e": 1.88}, "Y": {"coordination": 4.9, "bond_A": 2.22, "bader_charge_e": 1.95}, "N": {"coordination": 4.3, "bond_A": 2.012, "bader_charge_e": -2.27}}}, "gap_eV": {"r²SCAN+rVV10": 1.81, "HSE06": 2.62}}}}, "lowest_free_path_found": {"search": "PET-MAD relaxed 10 paths, towards 1 reversed state. The one that was kept, by its r²SCAN+rVV10 top, began as the route by the layered hexagonal structure, taken by single columns. It has 17 high summits in PET-MAD, of which r²SCAN+rVV10 refined 1.", "barrier_meV_per_formula_unit": {"r²SCAN+rVV10": 61.8, "r²SCAN": 60.3, "PBEsol": 57.0, "LDA": 56.3, "HSE06": 58.8}, "r²SCAN+rVV10": {"barrier_eV_per_cell": 2.97, "barrier_over_the_lowest_uniform_one": 0.7, "columns_at_the_top": {"under a fifth of the way": 11, "on their way": 3, "over four fifths of the way": 10}}, "top": {"r²SCAN+rVV10": {"a_A": 3.329, "c_A": 4.928, "c_over_a": 1.48, "mean_u": 0.4925, "least_and_most_buckling_of_a_column_A": [-0.57, 0.58], "volume_per_cation_site_A3": 23.65, "by_element": {"Al": {"coordination": 3.9, "bond_A": 1.904, "bader_charge_e": 2.49}, "Sc": {"coordination": 4.1, "bond_A": 2.097, "bader_charge_e": 1.89}, "Y": {"coordination": 4.3, "bond_A": 2.222, "bader_charge_e": 1.97}, "N": {"coordination": 3.7, "bond_A": 1.955, "bader_charge_e": -2.27}}}, "gap_eV": {"r²SCAN+rVV10": 2.78, "HSE06": 3.62}}}, "changes": {"from": "AlN with Sc on 33.3% of the cation sites, stress-free", "the barrier to uniform reversal by the layered hexagonal structure, in meV per formula unit": {"r²SCAN+rVV10": 7.1, "r²SCAN": 7.1, "PBEsol": 5.0, "LDA": 5.9, "HSE06": 6.2, "methods_agree_on_the_sign": "yes"}, "the barrier on the lowest free path found, in meV per formula unit": {"r²SCAN+rVV10": 1.8, "r²SCAN": 2.2, "PBEsol": 0.1, "LDA": -0.5, "HSE06": 1.9, "methods_agree_on_the_sign": "too close to tell"}, "the polarisation that reverses by the layered hexagonal structure, in μC/cm²": {"r²SCAN+rVV10": -4.8, "r²SCAN": -4.6, "PBEsol": -5.1, "LDA": -5.5, "methods_agree_on_the_sign": "yes"}}, "r²SCAN+rVV10_structure_at_the_top_by_the_layered_hexagonal_structure": {"cell_A": [[10.317, 0.0, 0.0], [0.0, 11.914, 0.0], [0.0, 0.0, 8.791]], "fractional_positions": {"Al": "0.9993 0.0091 0.9660; 0.1603 0.2471 0.9633; 0.9999 0.1599 0.2220; 0.9956 0.0051 0.4694; 0.1591 0.2452 0.4722; 0.9955 0.1621 0.7139; 0.1612 0.4133 0.7121; 0.1641 0.9293 0.2202; 0.9955 0.4943 0.4652; 0.9984 0.6691 0.7120; 0.1616 0.9251 0.7149; 0.3308 0.1676 0.2169; 0.5004 0.4136 0.2179; 0.5050 0.2489 0.4630; 0.3345 0.4950 0.9660; 0.5046 0.7472 0.9598; 0.5034 0.9188 0.2216; 0.5069 0.7543 0.4758; 0.5061 0.9166 0.7145; 0.8340 0.2395 0.9710; 0.6684 0.1604 0.2290; 0.6696 0.9975 0.4654; 0.8327 0.2391 0.4643; 0.6694 0.1565 0.7086; 0.6604 0.5043 0.9754; 0.8355 0.9267 0.2239; 0.6654 0.5001 0.4604; 0.8282 0.7576 0.4750; 0.6688 0.6729 0.7107; 0.8363 0.9236 0.7108", "Sc": "0.1693 0.4027 0.2229; 0.0030 0.4955 0.9681; 0.1678 0.7603 0.9650; 0.1671 0.7601 0.4745; 0.3342 0.9988 0.9709; 0.5070 0.2503 0.9798; 0.3382 0.0040 0.4687; 0.3323 0.1723 0.7212; 0.5048 0.4154 0.7220; 0.3419 0.6692 0.2192; 0.3346 0.4932 0.4717; 0.3385 0.6665 0.7213; 0.6699 0.9987 0.9721; 0.8246 0.4029 0.2202; 0.8289 0.7583 0.9598; 0.6625 0.6721 0.2266", "Y": "0.9968 0.6722 0.2258; 0.8287 0.4096 0.7188", "N": "0.9989 0.0018 0.2346; 0.1634 0.2304 0.2364; 0.9969 0.1650 0.4809; 0.1528 0.4071 0.4825; 0.9998 0.0027 0.7279; 0.1481 0.2524 0.7275; 0.9995 0.1690 0.9822; 0.1767 0.4072 0.9764; 0.9976 0.4890 0.2338; 0.1780 0.7711 0.2304; 0.9880 0.6623 0.4900; 0.1559 0.9322 0.4817; 0.0128 0.5075 0.7237; 0.1586 0.7618 0.7252; 0.9985 0.6686 0.9682; 0.1543 0.9314 0.9817; 0.3379 0.0044 0.2289; 0.5009 0.2472 0.2346; 0.3341 0.1813 0.4782; 0.5139 0.4090 0.4771; 0.3359 0.9922 0.7275; 0.5176 0.2410 0.7293; 0.3230 0.1741 0.9827; 0.5003 0.4249 0.9854; 0.3419 0.4917 0.2304; 0.5011 0.7647 0.2398; 0.3454 0.6711 0.4818; 0.5134 0.9141 0.4818; 0.3227 0.4896 0.7308; 0.5138 0.7580 0.7253; 0.3447 0.6606 0.9741; 0.5017 0.9029 0.9827; 0.6663 0.9994 0.2371; 0.8348 0.2292 0.2365; 0.6656 0.1616 0.4723; 0.8282 0.4103 0.4699; 0.6681 0.9976 0.7233; 0.8305 0.2237 0.7284; 0.6775 0.1670 0.9929; 0.8198 0.4054 0.9828; 0.6545 0.4963 0.2309; 0.8229 0.7722 0.2418; 0.6681 0.6662 0.4829; 0.8350 0.9233 0.4826; 0.6598 0.5190 0.7339; 0.8320 0.7580 0.7166; 0.6593 0.6644 0.9781; 0.8473 0.9281 0.9811"}}, "run_times": ["one route's r²SCAN+rVV10 relaxations and elastic bands in our DFT code, with starts and steps from PET-MAD (96 atoms): 938 s on 4 vCPUs (AMD EPYC).", "a search for paths with PET-MAD, and its r²SCAN+rVV10 saddles in our DFT code (96 atoms): 2,526 s on 8 vCPUs (AMD EPYC).", "a search for paths with PET-MAD, and its r²SCAN+rVV10 saddles in our DFT code (96 atoms): 8,279 s on 16 vCPUs (Intel Xeon).", "r²SCAN+rVV10 single points in our DFT code, with a search for lower electronic states and Bader charges (96 atoms): 816 s on 8 vCPUs (AMD EPYC 9755).", "the phases, bands and saddle relaxed again in r²SCAN, in our DFT code, with steps from PET-MAD (96 atoms): 657 s on 8 vCPUs (Intel Xeon).", "r²SCAN single points in our DFT code, with a search for lower electronic states (96 atoms): 307 s on 8 vCPUs (AMD EPYC).", "the phases, bands and saddle relaxed again in PBEsol, in our DFT code, with steps from PET-MAD (96 atoms): 569 s on 8 vCPUs (Intel Xeon).", "PBEsol single points in our DFT code, with a search for lower electronic states (96 atoms): 85 s on 8 vCPUs (AMD EPYC).", "the phases, bands and saddle relaxed again in LDA, in our DFT code, with steps from PET-MAD (96 atoms): 612 s on 8 vCPUs (Intel Xeon).", "LDA single points in our DFT code, with a search for lower electronic states (96 atoms): 159 s on 8 vCPUs (Intel Xeon).", "HSE06 single points in our DFT code, with a search for lower electronic states (96 atoms): 999 s on 16 vCPUs (Intel Xeon).", "r²SCAN+rVV10 single points in our DFT code, with a search for lower electronic states and Berry phases (96 atoms): 373 s on 8 vCPUs (AMD EPYC).", "r²SCAN single points in our DFT code, with a search for lower electronic states and Berry phases (96 atoms): 502 s on 8 vCPUs (Intel Xeon).", "PBEsol single points in our DFT code, with a search for lower electronic states and Berry phases (96 atoms): 149 s on 8 vCPUs (Intel Xeon).", "LDA single points in our DFT code, with a search for lower electronic states and Berry phases (96 atoms): 103 s on 8 vCPUs (AMD EPYC)."]}